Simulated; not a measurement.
{"formula": "Ni9Pt2Cu", "space_group": "P4/mmm", "property": "electric field gradients and quadrupole couplings", "method": {"name": "r²SCAN", "program": "our DFT code", "known_error": "These runs use our DFT code's usual PAW data, as the ground state did."}, "notes": ["The gradients are for atoms at rest. Vzz is the tensor's principal value of largest size. A coupling is the size of eQVzz/h, for the isotope's tabulated quadrupole moment Q (Stone, IAEA, INDC(NDS)-0833, 2021). A site's number counts its element's sites in the structure's order.", "Spin–orbit coupling is left out, which can move the gradients at and beside Pt. In our tests it moved some heavy elements' by next to nothing, and Bi's in Bi₂Se₃ by over half.", "We haven't compared a gradient at Pt with measurement, so the known error doesn't cover it.", "The gradients are those of the magnetic state, whose order, uneven filling of the orbitals or slight distortion can give a site a gradient or an asymmetry that the structure's symmetry forbids. Where it makes a site's atoms differ, the largest is given. An NQR line leaves out the hyperfine field of that order, which would split it.", "The remaining notes are on the crystal's structure and ground state.", "r²SCAN can give a metal moments that are too large, or that the real one lacks, and can choose the wrong order."], "caution": "Some of these results are doubtful; see the notes after them.", "values": {"sites": {"Ni1": {"Vzz_1e21_V_per_m2": 2.86, "asymmetry": 0.0, "isotope": "61Ni", "quadrupole_coupling_size_MHz": 11.2, "highest_NQR_line_MHz": 5.61}, "Ni2": {"Vzz_1e21_V_per_m2": -0.85, "asymmetry": 0.75, "isotope": "61Ni", "quadrupole_coupling_size_MHz": 3.32, "highest_NQR_line_MHz": 1.81}, "Ni3": {"Vzz_1e21_V_per_m2": 0.82, "asymmetry": 0.0, "isotope": "61Ni", "quadrupole_coupling_size_MHz": 3.23, "highest_NQR_line_MHz": 1.62}, "Ni4": {"Vzz_1e21_V_per_m2": 1.12, "asymmetry": 0.82, "isotope": "61Ni", "quadrupole_coupling_size_MHz": 4.4, "highest_NQR_line_MHz": 2.43}, "Pt": {"Vzz_1e21_V_per_m2": 0.6, "asymmetry": 0.0, "Vzz_axis": "along c"}, "Cu": {"Vzz_1e21_V_per_m2": 1.2, "asymmetry": 0.0, "isotope": "63Cu", "quadrupole_coupling_size_MHz": 6.39, "highest_NQR_line_MHz": 3.19}}}, "structure": {"cell": {"a": 3.6, "c": 10.646}, "sites": [["Ni", "1a", 0, 0, 0], ["Ni", "2e", 0, 0.5, 0.5], ["Ni", "2g", 0, 0, 0.3293], ["Ni", "4i", 0, 0.5, 0.1588], ["Pt", "2h", 0.5, 0.5, 0.3285], ["Cu", "1c", 0.5, 0.5, 0]], "relaxed_in": "r²SCAN", "starting_structure": "a calculated one from the Alexandria database"}, "ground_state": {"method": "r²SCAN", "program": "our DFT code", "energy_above_hull_meV_per_atom": 29, "magnetic_order": "ferromagnetic"}, "notes_on_the_results": {"notes": ["At Pt, a coarser mesh of k-points changes the gradient by 5%.", "By Löwdin's projections in our DFT code, Pt's d orbitals hold 9.06 electrons, and dxy + dx²−y² − (dxz + dyz)/2 − dz² is +0.01, with z along the axis of Vzz. These counts move charge from anions to cations, so they compare only between sites with like neighbours, and to about 0.03 electron. A positive imbalance makes Vzz more positive, but uneven p orbitals, which aren't counted, often outweigh it.", "The gradient at Pt is what is left of large parts that cancel.", "The gradient at Ni1, Ni2, Ni3 and Ni4 is less sure than the known error says. In our repeats of gradients over 0.3 × 10²¹ V/m² that passed our other checks, our DFT code's and VASP's sizes differed by over a quarter at 17 of 48 sites of Ni, against 4% of the sites of most other elements.", "At Ni1, Ni2, Ni3, Ni4 and Cu, a coarser mesh of k-points may change the gradient by up to a quarter, or by 0.04 × 10²¹ V/m² where it is small.", "Where the asymmetry is near 1, Vzz's sign and axis say little."]}, "run_times": {"this_property": ["Our DFT code, r²SCAN single point with electric field gradients (12 atoms, 1,296 k-points, spin-polarised): 82 s on 16 vCPUs (Intel Xeon).", "Our DFT code, r²SCAN single point with electric field gradients on a coarser k-mesh as a check (12 atoms, 600 k-points, spin-polarised): 3.0 min on 4 vCPUs (Intel Xeon).", "Our DFT code, r²SCAN single point (12 atoms, 784 k-points, spin-polarised): 1.7 min on 16 vCPUs (Intel Xeon).", "Together these used 61 vCPU-minutes."]}}